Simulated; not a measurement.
{"formula": "Am(CO3)F", "space_group": "P-62m", "property": "orbital make-up of the electronic states", "method": {"name": "r²SCAN, with Löwdin's projections of the states", "program": "our DFT code", "known_error": "In our tests on 61 crystals, our DFT code and VASP agreed within 0.05 eV on a centre and 1 point on a share nine times in ten, but another choice of orbitals often changes a share by 10 to 60% of itself, and typically moves a centre by 0.1 eV, or by 0.3 for an early metal's d and 0.7 for a metal's p."}, "notes": ["Our DFT code projects the states on free atoms' orbitals, made orthogonal by Löwdin's method, and our own script averages over energy, so counts and shares are approximate.", "A shell's centre is the mean energy of the middle 80% of its filled states, over all its element's atoms, and its marks are the means around their 10% and 90% points. Its count includes its share of the bonds, so a formally empty shell has one too.", "What a shell has below the lowest energy that is counted, as in the 2s bands of N, O and F, is left out, so its count can be short.", "Energies are from the valence-band top, and states are counted down to −12 eV. A shell may have gaps between its marks, so its centre is a mean and needn't be a level. Weight in a distant band can pull a mark far out, and the centre too.", "In reality the 5f states of Am are much changed by spin–orbit coupling and by correlation, which are left out, so their figures are only a rough guide.", "The shares of the highest filled and the lowest empty state are means over any states that are degenerate with them. Those within 0.3 eV can differ, since a flatter band nearby can outweigh that state.", "The rest of the states lies in shells that aren't named, such as most elements' outer s, or in no orbital, as between the atoms. Most metals' empty p shells aren't projected on, so their neighbours' counts and shares take in part of that weight.", "The d shell of Am is wide enough to take in part of the neighbours' states, so its weight in the filled states can be too high.", "The remaining notes are on the crystal's structure and ground state.", "Nearly all the compounds of Am from which the hull is built are copies of like elements' compounds, so a missing competing phase is likelier than usual.", "A partly filled 5f shell has several states in r²SCAN, and a calculation can end in one that is up to 0.1 eV per atom above the lowest, with another gap and another ranking of the magnetic orders. In our tests against measurement, r²SCAN bound trivalent americium too weakly, by about 0.8 eV for each Am atom, and tetravalent by 0.4. So it can make americium divalent where it really isn't.", "The ground state's moments on americium are the spins alone, without the orbital moments that spin–orbit coupling brings. In trivalent americium, the usual kind, the orbital moment cancels the spin, so americium may really have no moment.", "r²SCAN puts the filled 5f levels of americium too high and the empty ones too low, so the real gap may be much wider than r²SCAN's, as it was by 1.5 to 2 eV in our tests of three dioxides.", "r²SCAN can choose the wrong magnetic order, or give one to a crystal that really has none."], "caution": "The crystal's structure or ground state is in some doubt; see the notes after the results.", "values": {"filled_shells": {"Am 6d": {"electrons_per_atom": 1.0, "centre_eV": -5.67, "lower_mark_eV": -8.7, "upper_mark_eV": -2.6}, "Am 5f": {"electrons_per_atom": 6.2, "centre_eV": -0.74, "lower_mark_eV": -2.3, "upper_mark_eV": -0.2}, "C 2p": {"electrons_per_atom": 1.4, "centre_eV": -7.37, "lower_mark_eV": -8.2, "upper_mark_eV": -6.3}, "O 2p": {"electrons_per_atom": 4.7, "centre_eV": -4.52, "lower_mark_eV": -8.5, "upper_mark_eV": -2.1}, "F 2p": {"electrons_per_atom": 5.5, "centre_eV": -5.43, "lower_mark_eV": -6.3, "upper_mark_eV": -4.2}}, "shares_within_0.3_eV_of_the_valence_band_top_percent": {"Am 5f": 90, "O 2p": 7, "F 2p": 1, "Am 6d": 1, "the rest": 1}, "shares_within_0.3_eV_of_the_conduction_band_bottom_percent": {"Am 5f": 91, "O 2p": 4, "F 2p": 2, "the rest": 2}, "shares_of_the_highest_filled_state_percent": {"Am 5f": 84, "O 2p": 13, "Am 6d": 1, "F 2p": 1, "the rest": 1}, "shares_of_the_lowest_empty_state_percent": {"Am 5f": 94, "F 2p": 2, "O 2p": 1, "the rest": 2}, "other_spins_edge_below_the_valence_band_top_eV": 0.12, "other_spins_edge_above_the_conduction_band_bottom_eV": 0.0, "top_and_bottom_have_opposite_spins": true}, "structure": {"cell": {"a": 7.119, "c": 4.849}, "sites": [["Am", "3f", 0.3245, 0, 0], ["C", "3g", 0.6061, 0, 0.5], ["O", "3g", 0.4251, 0, 0.5], ["O", "6i", 0.6916, 0, 0.2682], ["F", "1a", 0, 0, 0], ["F", "2c", "1/3", "2/3", 0]], "relaxed_in": "r²SCAN", "starting_structure": "a guess, made by putting other elements into another crystal's structure, with its cell estimated from like compounds, by learned potentials and a fit to DFT's volumes"}, "ground_state": {"method": "r²SCAN", "program": "our DFT code", "energy_above_hull_meV_per_atom": 0, "magnetic_order": "ferrimagnetic", "kind_of_order_is_decided_in_this_method": false}, "notes_on_the_results": {"notes": ["The remaining notes are on the crystal's structure and ground state.", "The magnetic order is undecided, since the lowest states are too close to rank with confidence.", "The gap depends on the order: in r²SCAN and on the same k-points, another state, with a net moment of 6.0 μB per formula unit, has a gap that is 0.20 eV narrower.", "In its magnetic order, a distortion shifts atoms by up to 0.02 Å, which is averaged out in the structure that is given."]}, "run_times": {"this_property": ["Our DFT code, r²SCAN single point with density of states (18 atoms, 150 k-points, 972-point k-mesh for the density of states, spin-polarised): 4.1 min on 16 vCPUs (Intel Xeon)."]}}